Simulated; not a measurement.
{"material": "P6/mmm TiB₂(10-11) on Pm-3m FeNi₃(110)", "family": "joints between two conductors", "design": {"substrate": "FeNi3", "film": "TiB2", "fit": 1}, "method": "One abrupt interface between two stoichiometric slabs in vacuum, at 0 K, with the film strained to the substrate. Indices are on the axes of each space group's standard setting. Each crystal was relaxed beforehand in r²SCAN+rVV10 in VASP. The learned potential PET-MAD ranked its faces and endings, and with D3 chose the arrangement, and but for magnetic metals and some other magnets set the film's thinning and inner displacements and each slab's far face, which DFT holds as they are. r²SCAN+rVV10 in our DFT code (PAW, 480 eV, dipole correction) relaxed up to 6 Å on each side of the interface, and the same atoms of each slab alone, for up to three pairs of endings. The values are those of the pair with the highest work of separation less the cost of its two cuts, which is the potential's less what the bare slabs gain in DFT.", "check_against_measurements": {"summary": "The works were compared with published values for 30 pairs. The 6 pairs of solid elements, whose values rest on estimated surface energies, were 0.27 J/m² off (root mean square), but the 24 of a metal on a carbide, nitride or boride, mostly measured as liquid drops and then raised by 28% (the median by which the solid metals' calculated surface energies exceed their liquids' measured surface tensions), were 1.3 J/m² too high on average, and their differences hardly beat predicting none (1.15 against 1.26 J/m²). The work functions of 41 faces, nearly all of elements, were 0.31 eV off, and 0.11 eV too low on average. Works between other compounds, and the distance, are unchecked. About a fifth of the library was added after this comparison: most of its magnets, ordered alloys and semimetals, every crystal of over 24 atoms, and those with Pr, Nd or a noble gas.", "properties": {"work of separation": {"bar": "missed, with an error in a change of 1.18 J/m², against a bar of 0.45 and 1.44 for predicting no change", "least_change_taken_as_resolved": "1.45 J/m²"}, "contact potential": {"bar": "missed, with an error in a change of 0.41 eV, against a bar of 0.30 and 0.82 for predicting no change", "least_change_taken_as_resolved": "0.45 eV"}}}, "warnings": ["Nothing tests how far the two crystals would react in time, or whether this interface could be grown. Other faces, endings or oxygen contents can give very different values."], "substrate": {"formula": "FeNi3", "space_group": "Pm-3m", "lattice_lengths_A": [3.505, 3.505, 3.505], "face": "(110)", "cells_in_the_ending": 1, "outer_planes_before_relaxing": "Ni₂, FeNi at 1.2 Å, Ni₂ at 2.5 Å", "on_the_relaxed_bare_face": "each element's outermost atom lies at a depth of 0.0 Å for Ni and 1.1 Å for Fe", "bare_work_function_eV": 4.43}, "film": {"formula": "TiB2", "space_group": "P6/mmm", "lattice_lengths_A": [3.026, 3.026, 3.219], "face": "(10-11)", "cells_in_the_ending": 1, "outer_planes_before_relaxing": "B, Ti at 0.3 Å, B at 0.7 Å, B at 2.0 Å", "on_the_relaxed_bare_face": "each element's outermost atom lies at a depth of 0.0 Å for B and 0.3 Å for Ti", "note": "The lattice lengths are the unstrained crystal's, and the bare levels the strained film's.", "bare_work_function_eV": 4.58}, "fit": "4 cells of TiB₂(10-11) on 3 of FeNi₃(110), with [1-210] along [1-11], in 52.1 Å² and 132 atoms; the film is strained by +3.4% and +0.3% in the plane and −0.2% along its normal", "values": {"work_of_separation_J_per_m2": 4.05, "shortest_distance_across_A": 1.87, "contact_potential_eV": 0.15}, "standard_errors": {}, "definitions": {"work_of_separation_J_per_m2": "The energy to part the interface into two relaxed slabs, with the film still strained.", "shortest_distance_across_A": "The shortest distance between an atom of the substrate and one of the film.", "contact_potential_eV": "The film's work function less the substrate's, on the bare faces that join."}, "search": ["the learned potential PET-MAD, with D3's dispersion, relaxed 32 placings of 2 pairs of endings, and has a work of separation of 4.40 J/m² for this one", "FeNi₃ ends, before relaxing and in one cell of its face, in Ni₂, FeNi at 1.2 Å, Ni₂ at 2.5 Å", "TiB₂ ends, before relaxing and in one cell of its face, in B, Ti at 0.3 Å, B at 0.7 Å, B at 2.0 Å", "the potential has no spin, and was given Cr in place of Fe", "in the search, ferromagnetic FeNi₃ kept its bulk's structure throughout"], "other_endings": ["in the same DFT with FeNi₃ ending in FeNi, Ni₂ at 1.2 Å, FeNi at 2.5 Å, which ranks 0.52 J/m² behind: contact potential +0.44 eV and work of separation 3.51 J/m², with a bare work function of 4.14 eV for FeNi₃ and B–Ni nearest across (its joined cell's furthest atom, of Fe, moved 0.32 Å)"], "bonding": "shortest distance across 1.87 Å (B–Ni, the film's atom first); contacts within 1.17 times their covalent radii and 0.7 Å of both atoms' shortest: B–Ni 19.2 per nm² at 1.87–2.37 Å, Ti–Ni 11.5 per nm² at 2.30–2.85 Å, Ti–Fe 1.9 per nm² at 3.10 Å", "structure": {"cell_A": [[3.505, 4.956, 0.0], [-7.009, 4.956, 0.0], [0.0, 0.0, 38.4]], "symbols": "Fe Ni Ni Ni Fe Ni Ni Ni Fe Ni Ni Ni Fe Ni Ni Ni Fe Ni Ni Ni Fe Ni Ni Ni Fe Ni Ni Ni Fe Ni Ni Ni Fe Ni Ni Ni Fe Ni Ni Ni Fe Ni Ni Ni Fe Ni Ni Ni Fe Ni Ni Ni Fe Ni Ni Ni Fe Ni Ni Ni B Ti B B Ti B B Ti B B Ti B B Ti B B Ti B B Ti B B Ti B B Ti B B Ti B B Ti B B Ti B B Ti B B Ti B B Ti B B Ti B B Ti B B Ti B B Ti B B Ti B B Ti B B Ti B B Ti B B Ti B", "substrate_atoms": 60, "positions_from_the_learned_potential_A": [[-3.5, 7.43, 7.5], [3.5, 4.96, 7.5], [-5.26, 3.72, 8.74], [-1.75, 6.2, 8.74], [-3.5, 4.96, 9.98], [-3.5, 7.43, 9.98], [-1.75, 6.2, 11.22], [-5.26, 3.72, 11.22], [-3.5, 7.43, 12.45], [-3.5, 4.96, 12.45], [-1.75, 8.67, 13.69], [-1.75, 6.2, 13.69], [-3.5, 4.96, 14.93], [-3.5, 7.43, 14.93], [-1.75, 6.2, 16.17], [-5.26, 3.72, 16.17], [-3.5, 7.43, 17.41], [-3.5, 4.96, 17.41], [-5.26, 3.72, 18.65], [-1.75, 6.2, 18.65], [-0.0, 2.48, 7.5], [0.0, 4.96, 7.5], [1.75, 3.72, 8.74], [-5.26, 6.2, 8.74], [0.0, 0.0, 9.98], [-0.0, 2.48, 9.98], [-5.26, 6.2, 11.22], [1.75, 3.72, 11.22], [0.0, 2.48, 12.45], [0.0, 0.0, 12.45], [1.75, 3.72, 13.69], [-5.26, 6.2, 13.69], [0.0, 0.0, 14.93], [0.0, 2.48, 14.93], [-5.26, 6.2, 16.17], [1.75, 3.72, 16.17], [-0.0, 2.48, 17.41], [0.0, 0.0, 17.41], [1.75, 3.72, 18.65], [-5.26, 6.2, 18.65], [0.0, 7.43, 7.5], [-3.5, 4.96, 7.5], [-1.75, 3.72, 8.74], [-1.75, 1.24, 8.74], [-0.0, 4.96, 9.98], [0.0, 7.43, 9.98], [-1.75, 1.24, 11.22], [-1.75, 3.72, 11.22], [-0.0, 7.43, 12.45], [-0.0, 4.96, 12.45], [-1.75, 3.72, 13.69], [-1.75, 1.24, 13.69], [-0.0, 4.96, 14.93], [-0.0, 7.43, 14.93], [-1.75, 1.24, 16.17], [-1.75, 3.72, 16.17], [0.0, 7.43, 17.41], [-0.0, 4.96, 17.41], [-1.75, 3.72, 18.65], [-1.75, 1.24, 18.65], [0.34, 0.92, 30.9], [-2.63, 8.6, 30.61], [2.44, 5.02, 30.45], [1.52, 5.66, 28.98], [0.41, 0.87, 28.62], [-1.58, 2.28, 28.31], [-3.37, 9.12, 26.94], [1.65, 5.57, 26.62], [0.54, 0.78, 26.28], [-0.39, 1.44, 24.93], [-3.25, 9.04, 24.6], [1.77, 5.5, 24.27], [-5.29, 4.9, 22.94], [-0.27, 1.35, 22.57], [-3.12, 8.94, 22.26], [2.96, 4.65, 20.9], [-5.15, 4.81, 20.68], [-0.13, 1.21, 20.14], [-2.29, 4.64, 30.9], [-1.75, 2.4, 30.61], [-3.7, 3.78, 30.45], [-4.61, 4.43, 28.98], [-2.22, 4.59, 28.62], [-4.21, 6.0, 28.31], [-2.5, 2.93, 26.94], [-4.49, 4.34, 26.62], [-2.09, 4.5, 26.28], [-3.02, 5.16, 24.93], [-2.38, 2.85, 24.6], [-4.36, 4.25, 24.27], [-0.92, 3.67, 22.92], [-2.89, 5.07, 22.54], [-2.24, 2.76, 22.22], [-3.15, 3.42, 20.8], [-0.7, 3.55, 20.62], [-2.74, 4.99, 20.17], [2.09, 3.4, 30.9], [-4.38, 6.12, 30.61], [0.68, 2.54, 30.45], [-0.23, 3.19, 28.98], [2.16, 3.35, 28.62], [0.17, 4.76, 28.31], [-5.13, 6.65, 26.94], [-0.11, 3.1, 26.62], [2.29, 3.26, 26.28], [1.36, 3.92, 24.93], [-5.01, 6.56, 24.6], [0.01, 3.01, 24.27], [-3.54, 7.38, 22.9], [1.5, 3.82, 22.62], [-4.88, 6.47, 22.24], [1.21, 2.13, 20.8], [-3.43, 7.31, 20.5], [1.58, 3.77, 20.47], [-0.54, 7.12, 30.9], [0.0, 4.88, 30.61], [-1.94, 6.26, 30.45], [-2.86, 6.9, 28.98], [-0.47, 7.07, 28.62], [-2.46, 8.47, 28.31], [-0.75, 5.41, 26.94], [-2.73, 6.81, 26.62], [-0.34, 6.98, 26.28], [-1.27, 7.64, 24.93], [-0.63, 5.33, 24.6], [-2.61, 6.72, 24.26], [0.83, 6.16, 22.93], [-1.15, 7.55, 22.56], [-0.52, 5.25, 22.26], [-1.44, 5.92, 20.85], [0.93, 6.04, 20.65], [-1.03, 7.49, 20.2]], "relaxed_positions_A": [[-3.5, 7.43, 7.5], [3.5, 4.96, 7.5], [-5.26, 3.72, 8.74], [-1.75, 6.2, 8.74], [-3.5, 4.96, 9.98], [-3.5, 7.43, 9.98], [-1.75, 6.2, 11.22], [-5.26, 3.72, 11.22], [-3.5, 7.43, 12.45], [-3.5, 4.96, 12.45], [-1.74, 8.68, 13.68], [-1.75, 6.19, 13.71], [-3.51, 4.97, 14.98], [-3.5, 7.44, 14.93], [-1.78, 6.19, 16.23], [-5.25, 3.72, 16.14], [-3.55, 7.43, 17.44], [-3.62, 5.02, 17.48], [-5.34, 3.61, 18.56], [-1.72, 6.11, 18.77], [0.0, 2.48, 7.5], [0.0, 4.96, 7.5], [1.75, 3.72, 8.74], [-5.26, 6.2, 8.74], [0.0, 0.0, 9.98], [0.0, 2.48, 9.98], [-5.26, 6.2, 11.22], [1.75, 3.72, 11.22], [0.0, 2.48, 12.45], [0.0, 0.0, 12.45], [1.75, 3.72, 13.68], [-5.25, 6.2, 13.69], [0.01, 0.02, 14.92], [-0.02, 2.5, 14.93], [-5.27, 6.24, 16.17], [1.77, 3.75, 16.12], [0.03, 2.61, 17.39], [0.06, 0.02, 17.32], [1.83, 3.87, 18.54], [-5.41, 6.32, 18.73], [0.0, 7.43, 7.5], [-3.5, 4.96, 7.5], [-1.75, 3.72, 8.74], [-1.75, 1.24, 8.74], [0.0, 4.96, 9.98], [0.0, 7.43, 9.98], [-1.75, 1.24, 11.22], [-1.75, 3.72, 11.22], [0.0, 7.43, 12.45], [0.0, 4.96, 12.45], [-1.76, 3.72, 13.71], [-1.76, 1.24, 13.69], [-0.02, 4.96, 14.98], [-0.01, 7.44, 14.95], [-1.75, 1.26, 16.15], [-1.8, 3.74, 16.23], [-0.04, 7.38, 17.45], [0.01, 4.99, 17.48], [-2.06, 3.72, 18.67], [-1.49, 1.35, 18.53], [0.34, 0.92, 30.88], [-2.63, 8.59, 30.59], [2.44, 5.01, 30.43], [1.52, 5.66, 28.97], [0.41, 0.87, 28.6], [-1.58, 2.27, 28.29], [-3.38, 9.12, 26.92], [1.65, 5.57, 26.6], [0.54, 0.78, 26.26], [-0.4, 1.43, 24.91], [-3.25, 9.02, 24.59], [1.77, 5.48, 24.25], [-5.27, 4.88, 22.91], [-0.25, 1.32, 22.55], [-3.12, 8.92, 22.23], [2.97, 4.62, 20.87], [-5.13, 4.77, 20.63], [-0.12, 1.19, 20.14], [-2.29, 4.63, 30.88], [-1.75, 2.4, 30.59], [-3.7, 3.77, 30.43], [-4.62, 4.42, 28.97], [-2.22, 4.59, 28.6], [-4.21, 5.99, 28.29], [-2.5, 2.92, 26.92], [-4.49, 4.33, 26.6], [-2.09, 4.49, 26.26], [-3.02, 5.15, 24.91], [-2.37, 2.83, 24.57], [-4.36, 4.24, 24.25], [-0.89, 3.65, 22.87], [-2.87, 5.05, 22.52], [-2.22, 2.74, 22.18], [-3.13, 3.39, 20.75], [-0.67, 3.5, 20.55], [-2.74, 4.98, 20.18], [2.09, 3.4, 30.88], [-4.38, 6.11, 30.59], [0.68, 2.53, 30.43], [-0.23, 3.18, 28.97], [2.16, 3.35, 28.6], [0.17, 4.75, 28.29], [-5.13, 6.64, 26.92], [-0.11, 3.09, 26.6], [2.29, 3.25, 26.26], [1.36, 3.91, 24.91], [-5.0, 6.55, 24.58], [0.01, 3.0, 24.25], [-3.53, 7.36, 22.89], [1.51, 3.81, 22.58], [-4.87, 6.44, 22.23], [1.23, 2.09, 20.81], [-3.41, 7.28, 20.52], [1.6, 3.72, 20.39], [-0.54, 7.11, 30.88], [0.0, 4.87, 30.59], [-1.94, 6.25, 30.43], [-2.86, 6.9, 28.97], [-0.47, 7.06, 28.6], [-2.46, 8.47, 28.29], [-0.75, 5.4, 26.92], [-2.74, 6.81, 26.6], [-0.34, 6.97, 26.26], [-1.27, 7.63, 24.91], [-0.62, 5.31, 24.57], [-2.61, 6.71, 24.24], [0.86, 6.13, 22.88], [-1.12, 7.53, 22.53], [-0.48, 5.22, 22.2], [-1.42, 5.9, 20.85], [0.97, 6.02, 20.55], [-1.04, 7.49, 20.18]], "largest_force_eV_per_A": 0.063}, "run_times": ["structure search with the learned potential PET-MAD and D3 (132 atoms): 229 s on 16 vCPUs (Intel Xeon).", "r²SCAN+rVV10 relaxation of a slab in our DFT code, 5 runs (60 to 132 atoms): 77 to 1,795 s each on 16 vCPUs (AMD EPYC, Intel Xeon).", "r²SCAN+rVV10 single point of a slab in our DFT code, 2 runs (132 atoms): 396 to 518 s each on 60 vCPUs (Intel Xeon).", "r²SCAN+rVV10 single point of a slab in our DFT code, 3 runs (60 to 72 atoms): 47 to 342 s each on 16 vCPUs (AMD EPYC, Intel Xeon)."]}